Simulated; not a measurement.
{"formula": "Rb2CuTaS4", "space_group": "Fddd", "property": "phonon spectrum", "method": {"name": "harmonic phonons by finite displacements in r²SCAN+rVV10", "program": "The DFT code for the forces and phonopy 4.13 for the interpolation, with our own scripts for the force constants and sums", "known_error": "In our tests of r²SCAN on insulators without moments, the highest optical frequency at Γ, without any longitudinal shift, was typically 1.3% from the measured one (91 crystals) and the entropy at 298 K 1.2% (62), with nine in ten within about 6 and 4%, but one soft polar mode was 30% too low."}, "notes": ["The force constants are from frozen waves at 5 distinct wavevectors, on a superlattice that is at least 11 Å across.", "The LO–TO splitting is from Born charges and ε∞ found by perturbation theory with r²SCAN.", "The sums over the modes are given whether or not the crystal survives to each temperature, and leave out anharmonicity and thermal expansion.", "An instability between the calculated wavevectors could be missed, as could a weak one to a uniform strain.", "The Debye temperature is that of a Debye spectrum with the same mean frequency, and can lie far from the usual one, which rests on the sound waves.", "The dispersion's lines are in the reciprocal axes of the conventional cell, and run from Γ up to the wave that doubles the primitive cell. A point with * is interpolated, which is least sure for the lowest branches, and can make a real mode imaginary. At ζ = 0 the longitudinal modes have their shift for that direction.", "Wavevectors q are in the reciprocal axes of the conventional cell. After ≡ comes the shortest equivalent one.", "The values leave out spin–orbit coupling.", "The remaining notes are on the crystal's structure and ground state.", "r²SCAN+rVV10 puts Cu's and Ag's filled d levels too high, so such a compound's gap is typically 0.6 to 1.1 eV too narrow, and can close."], "values": {"has_imaginary_modes": false, "highest_frequency_cm-1": 439, "optical_frequencies_at_gamma_cm-1": [24, 28, 50, 52, 56, 61, 61, 71, 75, 75, 75, 78, 81, 84, 84, 84, 88, 95, 96, 101, 102, 153, 153, 153, 160, 173, 174, 182, 184, 218, 220, 221, 221, 243, 244, 263, 263, 409, 415, 418, 421, 425, 435, 436, 439], "frequencies_at_zone_boundary_cm-1": {"q = (0, 0, 1)": [12, 12, 22, 22, 38, 38, 52, 52, 62, 62, 72, 72, 75, 75, 80, 80, 88, 88, 88, 88, 98, 98, 102, 102, 154, 154, 156, 156, 173, 173, 183, 183, 220, 220, 221, 221, 244, 244, 263, 263, 411, 411, 422, 422, 434, 434, 438, 438], "q = (1, 0, 0) ≡ (0, 1, 1)": [33, 33, 42, 42, 53, 53, 54, 54, 57, 57, 67, 67, 69, 69, 85, 85, 85, 85, 88, 88, 96, 96, 102, 102, 147, 147, 158, 158, 170, 170, 184, 184, 218, 218, 223, 223, 244, 244, 262, 262, 416, 416, 422, 422, 433, 433, 438, 438], "q = (0, 1, 0)": [33, 33, 42, 42, 50, 50, 52, 52, 62, 62, 63, 63, 72, 72, 81, 81, 86, 86, 89, 89, 96, 96, 102, 102, 147, 147, 158, 158, 170, 170, 183, 183, 218, 218, 223, 223, 244, 244, 262, 262, 414, 414, 426, 426, 431, 431, 438, 438], "q = (1/2, 1/2, 1/2)": [45, 46, 48, 50, 55, 57, 57, 59, 61, 62, 66, 67, 69, 73, 74, 80, 83, 85, 87, 88, 107, 107, 120, 121, 155, 156, 159, 159, 161, 162, 163, 165, 222, 222, 223, 225, 243, 244, 267, 267, 417, 419, 420, 426, 426, 436, 437, 438]}, "dispersion_cm-1": {"(ζ, 0, 0)": {"ζ = 0": [0, 0, 0, 24, 28, 51, 53, 56, 61, 61, 71, 75, 75, 75, 81, 84, 84, 84, 86, 88, 95, 96, 101, 102, 153, 153, 153, 160, 173, 174, 182, 184, 218, 220, 221, 221, 243, 249, 263, 263, 415, 418, 421, 425, 435, 435, 436, 439], "ζ = 1/2*": [44, 44, 48, 53, 53, 57, 58, 60, 61, 64, 67, 68, 71, 72, 72, 74, 84, 85, 88, 91, 106, 106, 120, 121, 156, 156, 159, 160, 161, 161, 162, 165, 221, 222, 223, 226, 243, 244, 267, 267, 416, 417, 423, 425, 430, 432, 438, 438], "ζ = 1": [33, 33, 42, 42, 53, 53, 54, 54, 57, 57, 67, 67, 69, 69, 85, 85, 85, 85, 88, 88, 96, 96, 102, 102, 147, 147, 158, 158, 170, 170, 184, 184, 218, 218, 223, 223, 244, 244, 262, 262, 416, 416, 422, 422, 433, 433, 438, 438]}, "(0, ζ, 0)": {"ζ = 0": [0, 0, 0, 24, 28, 51, 52, 56, 61, 62, 71, 75, 75, 75, 78, 81, 84, 84, 88, 95, 96, 98, 101, 106, 153, 153, 153, 160, 173, 174, 182, 184, 218, 220, 221, 223, 243, 244, 263, 263, 409, 418, 421, 425, 433, 435, 436, 439], "ζ = 1/2*": [16, 25, 34, 35, 40, 49, 50, 52, 62, 63, 67, 72, 72, 78, 80, 81, 82, 84, 89, 95, 95, 96, 101, 104, 150, 150, 155, 160, 172, 172, 183, 184, 218, 219, 222, 223, 244, 244, 263, 263, 410, 419, 420, 428, 432, 433, 437, 439], "ζ = 1": [33, 33, 42, 42, 50, 50, 52, 52, 62, 62, 63, 63, 72, 72, 81, 81, 86, 86, 89, 89, 96, 96, 102, 102, 147, 147, 158, 158, 170, 170, 183, 183, 218, 218, 223, 223, 244, 244, 262, 262, 414, 414, 426, 426, 431, 431, 438, 438]}, "(0, 0, ζ)": {"ζ = 0": [0, 0, 0, 24, 28, 51, 52, 56, 61, 61, 71, 75, 75, 78, 81, 84, 84, 84, 88, 89, 96, 99, 101, 102, 153, 153, 154, 160, 173, 174, 182, 184, 220, 220, 221, 221, 243, 244, 263, 263, 409, 415, 418, 425, 433, 435, 436, 439], "ζ = 1/2*": [8, 8, 20, 23, 26, 51, 51, 52, 61, 61, 71, 74, 75, 78, 78, 83, 86, 86, 88, 88, 97, 99, 101, 102, 153, 154, 154, 159, 173, 174, 183, 184, 220, 220, 221, 221, 243, 243, 263, 263, 409, 413, 420, 424, 433, 434, 437, 439], "ζ = 1": [12, 12, 22, 22, 38, 38, 52, 52, 62, 62, 72, 72, 75, 75, 80, 80, 88, 88, 88, 88, 98, 98, 102, 102, 154, 154, 156, 156, 173, 173, 183, 183, 220, 220, 221, 221, 244, 244, 263, 263, 411, 411, 422, 422, 434, 434, 438, 438]}}, "density_of_states": {"bin_width_cm-1": 25, "percent_of_modes": [1, 8, 19, 19, 4, 0, 14, 2, 8, 5, 4, 0, 0, 0, 0, 0, 8, 9]}, "mean_frequency_cm-1": 173, "mean_frequency_by_element_cm-1": {"Rb": 69, "Cu": 132, "Ta": 155, "S": 241}, "debye_temperature_of_the_mean_frequency_K": 333, "widest_gap_cm-1": 142, "branch_groups": [{"branches": 24, "range_cm-1": [0, 121], "kinetic_energy_percent": {"Rb": 50, "S": 21, "Ta": 16, "Cu": 13}}, {"branches": 8, "range_cm-1": [147, 184], "kinetic_energy_percent": {"S": 67, "Cu": 22, "Ta": 11}}, {"branches": 4, "range_cm-1": [218, 226], "kinetic_energy_percent": {"S": 82, "Cu": 18}}, {"branches": 2, "range_cm-1": [243, 249], "kinetic_energy_percent": {"S": 78, "Cu": 18}}, {"branches": 2, "range_cm-1": [262, 267], "kinetic_energy_percent": {"S": 96}}, {"branches": 8, "range_cm-1": [409, 439], "kinetic_energy_percent": {"S": 85, "Ta": 14}}], "zero_point_energy_meV_per_atom": 32.3, "vibrational_free_energy_meV_per_atom": {"50 K": 31, "100 K": 25, "200 K": 2, "298 K": -32, "600 K": -179, "1000 K": -431}, "vibrational_entropy_J_per_K_mol_atoms": {"50 K": 6.6, "100 K": 15.7, "200 K": 28.7, "298 K": 37.5, "600 K": 54.2, "1000 K": 66.8}, "isochoric_heat_capacity_J_per_K_mol_atoms": {"50 K": 9.9, "100 K": 16.1, "200 K": 21.2, "298 K": 23.0, "600 K": 24.4, "1000 K": 24.7}, "isochoric_specific_heat_at_298_K_J_per_g_K": 0.338, "mean_on_site_force_constant_N_per_m": {"Rb": 26, "Cu": 83, "Ta": 460, "S": 142}, "rms_displacement_along_one_axis_at_298_K_Å": {"Rb": 0.157, "Cu": 0.143, "Ta": 0.109, "S": 0.14}, "rms_displacement_along_one_axis_at_0_K_Å": {"Rb": 0.056, "Cu": 0.053, "Ta": 0.035, "S": 0.059}, "rms_displacement_by_axis_at_298_K_Å": {"Rb": {"a": 0.161, "b": 0.155, "c": 0.155}, "Cu": {"a": 0.099, "b": 0.154, "c": 0.166}, "Ta": {"a": 0.088, "b": 0.115, "c": 0.12}, "S": {"a": 0.118, "b": 0.149, "c": 0.149}}}, "structure": {"origin_choice": 2, "cell": {"a": 5.555, "b": 13.391, "c": 23.633}, "sites": [["Rb", "16g", 0.125, 0.125, 0.4467], ["Cu", "8a", 0.125, 0.125, 0.125], ["Ta", "8b", 0.125, 0.125, 0.625], ["S", "32h", 0.1182, 0.2771, 0.9296]], "relaxed_in": "r²SCAN+rVV10", "starting_structure": "a measured one from the Crystallography Open Database"}, "ground_state": {"method": "r²SCAN+rVV10", "program": "dft", "energy_above_hull_meV_per_atom": 0, "magnetic_order": "none"}, "notes_on_the_results": {"notes": ["The optical frequencies at Γ are without the shift of the longitudinal modes, which takes none above the highest.", "The zone's boundary is listed only where a wave doubles the cell. The softest mode there has 34% of its kinetic energy on Ta, 29% on Rb, 24% on S and 12% on Cu."]}, "run_times": {"this_property": ["r²SCAN+rVV10 single point (16 atoms, 40 k-points): 21 s on 4 vCPUs (AMD EPYC).", "r²SCAN+rVV10 single point, 59 runs: from 7 s (16 atoms, 40 k-points) to 30 s (32 atoms, 20 k-points) on 16 vCPUs (AMD EPYC), summing to 19 min.", "r²SCAN DFPT permittivity and Born charges with their ground state (16 atoms, 40 k-points, further k-points of its own for the field's response): 22 s on 16 vCPUs (AMD EPYC).", "phonopy, phonon spectrum and thermal properties from given force constants (16 atoms): 4 s on 4 vCPUs (AMD EPYC).", "phonopy, phonon density of states from given force constants (16 atoms): 2 s on 4 vCPUs (AMD EPYC).", "phonopy, phonon dispersion from given force constants (16 atoms): 2 s on 4 vCPUs (AMD EPYC).", "Together these used 5.1 vCPU-hours."]}}